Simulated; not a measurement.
{"formula": "SrCu2AlSi", "space_group": "Imm2", "property": "electric field gradients and quadrupole couplings", "method": {"name": "r²SCAN", "program": "dft", "known_error": "In our tests on 74 crystals, 83 quadrupole couplings of various elements lay typically 10% from the measured ones, and within 25% four times in five, though small ones can be far off."}, "notes": ["The gradients are for atoms at rest. Vzz is the tensor's principal value of largest size. A coupling is the size of eQVzz/h, for the isotope's tabulated quadrupole moment Q (Stone, IAEA, INDC(NDS)-0833, 2021). A site's number counts its element's sites in the structure's order."], "caution": "Some of these results are doubtful; see the notes after them.", "values": {"sites": {"Sr": {"Vzz_1e21_V_per_m2": 3.12, "asymmetry": 0.73, "isotope": "87Sr", "quadrupole_coupling_size_MHz": 23.0, "highest_NQR_line_MHz": 3.66}, "Cu1": {"Vzz_1e21_V_per_m2": -2.35, "asymmetry": 0.76, "Vzz_axis": "along c (towards a neighbouring Si)", "isotope": "63Cu", "quadrupole_coupling_size_MHz": 12.5, "highest_NQR_line_MHz": 6.81}, "Cu2": {"Vzz_1e21_V_per_m2": -1.71, "asymmetry": 0.93, "Vzz_axis": "along b", "isotope": "63Cu", "quadrupole_coupling_size_MHz": 9.12, "highest_NQR_line_MHz": 5.18}, "Al": {"Vzz_1e21_V_per_m2": -1.09, "asymmetry": 0.41, "isotope": "27Al", "quadrupole_coupling_size_MHz": 3.87, "highest_NQR_line_MHz": 1.13}, "Si": {"Vzz_1e21_V_per_m2": 1.41, "asymmetry": 0.27}}}, "structure": {"cell": {"a": 4.137, "b": 4.159, "c": 10.589}, "sites": [["Sr", "2a", 0, 0, 0], ["Cu", "2a", 0, 0, 0.3871], ["Cu", "2b", 0, 0.5, 0.7388], ["Al", "2b", 0, 0.5, 0.255], ["Si", "2a", 0, 0, 0.6178]], "relaxed_in": "r²SCAN", "starting_structure": "a calculated one from the Alexandria database"}, "ground_state": {"method": "r²SCAN", "program": "dft", "energy_above_hull_meV_per_atom": 112, "magnetic_order": "none"}, "notes_on_the_results": {"notes": ["By Löwdin's projections, Cu1's d orbitals hold 9.74 electrons, and dxy + dx²−y² − (dxz + dyz)/2 − dz² is +0.03, with z along the axis of Vzz; Cu2's d orbitals hold 9.72 electrons, and dxy + dx²−y² − (dxz + dyz)/2 − dz² is +0.04, with z along the axis of Vzz. These counts move charge from anions to cations, so they compare only between sites with like neighbours, and to about 0.03 electron. A positive imbalance makes Vzz more positive, but uneven p orbitals, which aren't counted, often outweigh it.", "At Sr, Al and Si, a coarser mesh of k-points may change the gradient by up to a quarter, or by 0.04 × 10²¹ V/m² where it is small.", "Where the asymmetry is near 1, Vzz's sign and axis say little."]}, "run_times": {"this_property": ["r²SCAN single point with electric field gradients (5 atoms, 4,500 k-points): 64 s on 16 vCPUs (Intel Xeon).", "r²SCAN single point with electric field gradients (5 atoms, 2,025 k-points): 42 s on 4 vCPUs (Intel Xeon).", "r²SCAN single point (5 atoms, 960 k-points): 59 s on 4 vCPUs (Intel Xeon).", "Together these used 24 vCPU-minutes."]}}